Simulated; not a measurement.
{"formula": "Y2Ni15Zn2", "space_group": "R-3m", "property": "electric field gradients and quadrupole couplings", "method": {"name": "r²SCAN", "program": "our DFT code", "known_error": "In our tests on 74 crystals, none a known magnet or with a U, 83 quadrupole couplings lay typically 10% from the measured ones, but small ones can be far off, and in four salts with nearly degenerate d orbitals Fe's Mössbauer splittings were mostly 1.6 to 3 times too large."}, "notes": ["The gradients are for atoms at rest. Vzz is the tensor's principal value of largest size. A coupling is the size of eQVzz/h, for the isotope's tabulated quadrupole moment Q (Stone, IAEA, INDC(NDS)-0833, 2021). A site's number counts its element's sites in the structure's order.", "The gradients are those of the magnetic state, whose order, uneven filling of the orbitals or slight distortion can give a site a gradient or an asymmetry that the structure's symmetry forbids. Where it makes a site's atoms differ, the largest is given. An NQR line leaves out the hyperfine field of that order, which would split it."], "caution": "Some of these results are doubtful; see the notes after them.", "structure": {"cell": {"a": 8.253, "c": 12.056}, "sites": [["Y", "6c", 0, 0, 0.3467], ["Ni", "9d", 0.5, 0, 0.5], ["Ni", "18f", 0.297, 0, 0], ["Ni", "18h", 0.1661, 0.8339, 0.1782], ["Zn", "6c", 0, 0, 0.0997]], "relaxed_in": "r²SCAN", "starting_structure": "a calculated one from the Alexandria database"}, "values": {"sites": {"Y": {"Vzz_1e21_V_per_m2": 5.09, "asymmetry": 0.0}, "Ni1": {"Vzz_1e21_V_per_m2": 0.91, "asymmetry": 0.08, "isotope": "61Ni", "quadrupole_coupling_size_MHz": 3.58, "highest_NQR_line_MHz": 1.79}, "Ni2": {"Vzz_1e21_V_per_m2": 1.01, "asymmetry": 0.89, "isotope": "61Ni", "quadrupole_coupling_size_MHz": 3.96, "highest_NQR_line_MHz": 2.23}, "Ni3": {"Vzz_1e21_V_per_m2": -2.03, "asymmetry": 0.41, "isotope": "61Ni", "quadrupole_coupling_size_MHz": 7.97, "highest_NQR_line_MHz": 4.09}, "Zn": {"Vzz_1e21_V_per_m2": 3.88, "asymmetry": 0.0, "Vzz_axis": "along c (towards a neighbouring Zn)", "isotope": "67Zn", "quadrupole_coupling_size_MHz": 11.4, "highest_NQR_line_MHz": 3.43}}}, "ground_state": {"method": "r²SCAN", "program": "our DFT code", "energy_above_hull_meV_per_atom": 26, "magnetic_order": "ferromagnetic"}, "notes_on_the_results": {"notes": ["The gradient at Ni1, Ni2 and Ni3 is less sure than the known error says. In our repeats of gradients over 0.3 × 10²¹ V/m² that passed our other checks, our DFT code's and VASP's sizes differed by over a quarter at 17 of 48 sites of Ni and 12 of 44 of Ir, against 4% of all others.", "At Y, Ni1, Ni2 and Ni3, a coarser mesh of k-points may change the gradient by up to a quarter, or by 0.04 × 10²¹ V/m² where it is small.", "Where the asymmetry is near 1, Vzz's sign and axis say little.", "The remaining notes are on the crystal's structure and ground state.", "DFT often gives a metal weak moments that the real one lacks, so this one's may not be real."]}, "run_times": {"this_property": ["Our DFT code, r²SCAN single point with electric field gradients, 2 runs (19 atoms, spin-polarised): 68 s (400 k-points) and 3.0 min (864 k-points) on 16 vCPUs (Intel Xeon)."]}}